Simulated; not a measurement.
{"formula": "In2AlN3", "space_group": "Cmc2_1", "property": "band gap under pressure", "method": {"name": "r²SCAN, from cells of slightly less and more volume with the shape and atoms relaxed, at 0 K", "program": "dft", "known_error": "In our tests of r²SCAN on nine mostly stiff crystals without moments, the gap's dE/d ln V was on average 1.0 eV from the measured one and its dE/dP 7 meV per GPa, though a soft crystal's error per GPa can be many times that."}, "notes": ["The remaining notes are on the crystal's structure and ground state.", "The gap in r²SCAN is typically 20 to 30% too narrow, by our tests."], "values": {"gap_slope_with_pressure_meV_per_GPa": 27.6, "gap_slope_with_log_volume_eV": -4.48, "least_direct_gap_slope_with_log_volume_eV": -4.48, "hydrostatic_bulk_modulus_GPa": 162}, "structure": {"cell": {"a": 10.206, "b": 5.874, "c": 5.442}, "sites": [["In", "8b", 0.1619, 0.1736, 0], ["Al", "4a", 0, 0.341, 0.4976], ["N", "4a", 0, 0.3681, 0.1488], ["N", "8b", 0.1512, 0.1817, 0.601]], "relaxed_in": "r²SCAN", "starting_structure": "a calculated one from the Alexandria database"}, "ground_state": {"method": "r²SCAN", "program": "dft", "energy_above_hull_meV_per_atom": 12, "band_gap_eV": 1.36, "magnetic_order": "none"}, "notes_on_the_results": {"notes": ["With 2% less and more volume (steps of 0.02 in ln V), and the shape and atoms relaxed, the pressure changes by +3.39 and −3.11 GPa, which is a bulk modulus of 162 GPa. Each 1% of volume changes a by 0.32%, b by 0.32% and c by 0.35%.", "The r²SCAN gap changes by +90 meV when squeezed and by −90 meV when stretched, so dE/d ln V is −4.48 eV and dE/dP is 27.6 meV per GPa.", "The gap stays direct, so the least direct gap has nearly the same slope."]}, "run_times": {"this_property": ["r²SCAN relaxation in a fixed cell, 6 runs (12 atoms, 240 k-points): from 14 s (3 steps) to 33 s (5 steps) on 16 vCPUs (AMD EPYC), summing to 2.1 min.", "r²SCAN single point with band energies, 3 runs (12 atoms, 72 k-points, bands at 50 k-points): 10 to 11 s each on 4 vCPUs (AMD EPYC), summing to 31 s.", "Together these used 36 vCPU-minutes."]}}